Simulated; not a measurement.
{"step": "SiClF3* → SiF3* + Cl*", "face": "Ti₅Si₃(0001)", "about": "Part of a network of reactions for the thermal atomic layer deposition of Ti5Si3 on itself. The slab was cut from the crystal at rev-vdW-DF2's lattice (a = 7.444, c = 5.105 Å), and is 7.7 Å thick, with its lowest 53% of atoms held and Si and Ti outermost. In rev-vdW-DF2 it had the lowest surface energy of 13 endings of 3 low-index faces that aren't polar, each in its smallest cell, at chemical potentials midway between those of the film's equilibria with its two neighbouring solids. It's a magnet in rev-vdW-DF2, with up to 0.3 μB on an atom, and the learned potentials that proposed its structures take no spin. In rev-vdW-DF2's tests of this slab with Cl, CO and an adatom, a finer k-mesh than the energies' moved an energy of adsorption by up to 0.005 eV (0.2%), and more held layers by 0.08 eV (3.8%), where the percentages are of those energies' mean size. The moments lie in the slab's held underside, and the calculated crystal has none. They vary by a few μB a cell with the method and the k-mesh, at little cost in energy. r²SCAN+rVV10 would make the clean slab a stronger magnet, and 10 meV an atom lower than without spin, but that state isn't used.", "method": "Plane-wave PAW DFT in our DFT code. rev-vdW-DF2 made the structures and vibrations, from starts that learned potentials proposed, and r²SCAN+rVV10, optB88-vdW and RPBE are single points on those structures. optB88-vdW is close kin to rev-vdW-DF2, so their agreement shows little, and RPBE has no dispersion, so it binds large fragments too weakly. A star marks what is adsorbed. Each fragment is alone in its cell on a clean face, where a film that grows is crowded and rough. Energies are electronic, with no zero-point energy unless they say so. The slab is Ti54Si36, with its lowest 48 atoms held, in a cell of 1.44 nm² by 25 Å, with a dipole correction. Its k-mesh is 2×2 shifted for structures and 3×3 shifted for energies, which are extrapolated from a Gaussian smearing of 0.2 eV. Each energy had a search for lower electronic states. rev-vdW-DF2's also tested for a magnet, and the other methods have spin only where it found one. Wavenumbers are with the slab held still, so by the reduced mass the stretch of a bond to one of its atoms is too low, by up to about half where that atom is much the lighter. Reactants and products are each at their lowest found, and apart, from runs that aren't among those timed here. For a metal complex that any cycle doses, a whole silane, H2, O2, O3 and N2O, that is only among the forms in which it lands from the gas. Free molecules and solids were relaxed in rev-vdW-DF2 too, in cells and meshes of their own, and each method has one cutoff for them and the slab. Atoms count as bonded within 1.22 times the sum of their covalent radii plus 0.1 Å, and hollows of different stacking aren't told apart.", "search": "The learned potential PET-MAD began 18 scans and 40 guesses with the bonds half made, and refined the lowest, which it also tried at 24 other places. Another learned potential climbed from 32 copies of the lowest tops. DFT tried 3 of the lowest paths, and a lower one may exist. Moves between sites and conformers are taken to be faster than the step. One calculator jumped between all these structures, which is the likely cause of any warning on its trajectory's energy.", "known_errors": ["Against 15 barriers of small molecules on Ru, Rh, Ir and NiAl, derived from measurements (three are those of functionals that match molecular beams, one of them RPBE), the mean absolute error was 0.41 eV (46% of the mean size) in rev-vdW-DF2, 0.50 (55%) in r²SCAN+rVV10, 0.35 (39%) in optB88-vdW and 0.16 (18%) in RPBE. On average rev-vdW-DF2 put the 7 from the gas 0.56 eV (77%) too low, the 5 splittings on the surface 0.29 eV (31%) too low and the 3 recombinations 0.28 eV (22%) too high. In rev-vdW-DF2, 29 differences between them of over 0.2 eV (0.87 on average) were 58% off, and 86% had the right sign. So rev-vdW-DF2 missed our pass mark (0.2 eV and 25%, with differences under 50% off and 85% right in sign). RPBE met it. Trends between faces are barely tested. No measured case had a halogen, a precursor or a large ligand, or was on Mo or a silicide.", "A random 162 steps were searched again on PET-MAD alone, about three times as hard and from another seed. In rev-vdW-DF2 its top was over 0.1 eV lower (about 14% of a typical barrier) in 24, and that much higher in 11. Only 10 of the lower ones were converged saddles that lead to the products, and those were at most 0.5 eV lower.", "As a test of the program alone, VASP made r²SCAN+rVV10 single points on the same structures for 1099 steps of smaller fragments without spin. Its barriers differed from our DFT code's by a mean 0.004 eV (0.6% of their mean size), and by at most 0.03."], "outcome": "The top is a saddle that was converged on DFT's forces, with a negative curvature along its mode. DFT relaxations from its two sides gave the structures before and after it. Those could stop at 0.05 eV/Å, so either may be a shelf and no true minimum. The Si–Cl distance is already 2.96 Å in the minimum before this saddle, which is past what counts as a bond. DFT also followed that first stretch, and its top lies 0.32 eV lower in rev-vdW-DF2.", "top_above_the_reactants_eV": {"r²SCAN+rVV10": 0.6, "optB88-vdW": 0.42, "RPBE": 0.32}, "top_above_the_free_molecule_eV": {"r²SCAN+rVV10": -1.39, "optB88-vdW": -1.44, "RPBE": -0.48, "signs": "agree"}, "reaction_energy_eV": {"rev-vdW-DF2": -1.83, "r²SCAN+rVV10": -1.84, "optB88-vdW": -1.8, "RPBE": -1.7, "range": "0.14 eV, 8% of their mean size (0.04 eV without RPBE)", "signs": "agree"}, "rates": {"about": "By transition-state theory, at kT/h over the highest in free energy of the top and the two sides, with no tunnelling, diffusion or count of equivalent paths. Where two fragments meet, a constant is per site, and is to be multiplied by both coverages. The adsorbate's atoms vibrate harmonically on a rigid slab, with imaginary modes and those under 50 cm⁻¹ raised to that, which understates the entropy of what is loosely bound.", "°C": [200, 300, 400], "forward": {"rev-vdW-DF2_zero_point_change_to_the_top_eV": -0.01, "rev-vdW-DF2_prefactor_over_the_top_at_300_°C_per_s": "1.4e+13", "log10_rate_constant_per_s": {"rev-vdW-DF2": [8.4, 9.3, 9.9], "r²SCAN+rVV10": [6.9, 8.0, 8.8], "optB88-vdW": [8.7, 9.5, 10.1], "RPBE": [9.9, 10.5, 10.9], "range": [3.0, 2.5, 2.1], "range_without_RPBE": [1.8, 1.5, 1.3]}}, "backward": {"rev-vdW-DF2_zero_point_change_to_the_top_eV": -0.01, "rev-vdW-DF2_prefactor_over_the_top_at_300_°C_per_s": "7.9e+12", "log10_rate_constant_per_s": {"rev-vdW-DF2": [-11.4, -7.1, -4.1], "r²SCAN+rVV10": [-13.0, -8.4, -5.2], "optB88-vdW": [-10.7, -6.6, -3.7], "RPBE": [-8.5, -4.7, -2.1], "range": [4.5, 3.7, 3.1], "range_without_RPBE": [2.3, 1.8, 1.5]}}, "from_the_gas": {"about": "Of an ideal gas that is trapped at every collision, and then either leaves or takes this step, on 15 sites a nm².", "collisions_per_site_and_s_at_10_Pa": [7400.0, 6700.0, 6200.0], "log10_chance_per_collision": {"rev-vdW-DF2": [0.0, 0.0, 0.0], "r²SCAN+rVV10": [0.0, 0.0, 0.0], "optB88-vdW": [0.0, 0.0, 0.0], "RPBE": [-0.1, -0.3, -0.6], "range": [0.1, 0.3, 0.6], "range_without_RPBE": [0.0, 0.0, 0.0]}}}, "in_rev-vdW-DF2": {"apart": {"SiClF3*": "F to 1 Ti (×2); Si to 3 Ti; Cl to 1 Ti", "Cl*": "Cl to 3 Ti", "SiF3*": "Si to 3 Ti; F to 1 Ti (×2)"}, "along_the_path": {"before": {"eV_against_the_top_on_the_structures_mesh": -0.49, "parting_Si2–Cl5_Å": 2.96, "bonded": "Si to 3 Ti; F to 1 Ti (×2); Cl to 1 Ti"}, "top": {"eV_against_the_top_on_the_structures_mesh": 0.0, "parting_Si2–Cl5_Å": 4.12, "bonded": "Si to 3 Ti; F to 1 Ti (×2); Cl to 1 Si"}, "after": {"eV_against_the_top_on_the_structures_mesh": -2.3, "parting_Si2–Cl5_Å": 7.3, "bonded": "Si to 3 Ti; F to 1 Ti (×2); Cl to 3 Ti"}}, "at_the_top": {"bonds_to_the_slab_Å": {"Si2–Ti(s)": [2.66, 2.7, 2.7], "F3–Ti(s)": [2.24], "F4–Ti(s)": [2.24], "Cl5–Si(s)": [2.19]}, "own_bonds_Å": {"F1–Si2": 1.6, "Si2–F3": 1.69, "Si2–F4": 1.69}, "bader_charge_e": -1.53, "bader_charges_e": {"F1": -0.84, "Si2": 1.74, "F3": -0.86, "F4": -0.86, "Cl5": -0.71}, "work_function_eV": {"clean": 4.54, "with_it": 5.06}, "d_band_centre_of_the_bonded_atoms_when_clean_eV": 0.95, "moment_of_the_cell_μB": {"clean": 2.07, "with_it": 1.75}, "largest_move_of_a_slab_atom_Å": 0.18, "wavenumbers_cm-1": "71i 51 88 105 108 132 172 210 243 261 304 407 635 673 864", "structure_Å": "F1 0.00 0.00 3.15; Si2 -0.77 -0.44 1.82; F3 -2.31 0.17 2.13; F4 -1.01 -2.09 2.13; Cl5 2.78 1.60 2.30; Ti(s) -0.79 -2.36 -0.09; Ti(s) -2.44 0.50 -0.09; Ti(s) 0.72 0.42 -0.21; Si(s) 3.05 1.76 0.14"}}, "doubts": ["Some of these results are doubtful; see the notes after them."], "notes_on_the_results": {"doubts": ["SiClF3* has no spin in r²SCAN+rVV10, which would make the slab a stronger magnet. Its energy includes rev-vdW-DF2's change with spin less the clean slab's, of -0.02 eV.", "SiClF3* had the program's warning on its electronic state: unconfirmed state.", "Cl* has no spin in r²SCAN+rVV10, which would make the slab a stronger magnet. Its energy includes rev-vdW-DF2's change with spin less the clean slab's, of -0.03 eV.", "Cl* had the program's warning on its electronic state: unconfirmed state.", "SiF3* has no spin in r²SCAN+rVV10, which would make the slab a stronger magnet. Its energy includes rev-vdW-DF2's change with spin less the clean slab's, of -0.02 eV.", "SiF3* had the program's warning on its electronic state: unconfirmed state.", "The top has no spin in r²SCAN+rVV10, which would make the slab a stronger magnet. Its energy includes rev-vdW-DF2's change with spin less the clean slab's, of -0.04 eV.", "The top had the program's warning on its electronic state: unconfirmed state."]}, "run_times": ["a search for a fragment's poses with the learned potential PET-MAD (95 atoms): 1,122 s on 16 vCPUs (AMD EPYC).", "a search for a step's saddles with the learned potential PET-MAD (95 atoms): 1,103 s on 16 vCPUs (AMD EPYC).", "rev-vdW-DF2 search for a saddle and its ends in our DFT code, with the learned potential PET-MAD choosing the steps, 3 runs (95 atoms): 2,278 to 12,163 s each on 16 vCPUs (AMD EPYC, Intel Xeon).", "rev-vdW-DF2 relaxation of a slab in our DFT code (90 atoms): 360 s on 16 vCPUs (AMD EPYC).", "rev-vdW-DF2 single point on a slab in our DFT code, with a search for lower electronic states, 5 runs (90 to 95 atoms): 38 to 9,352 s each on 16 vCPUs (AMD EPYC, Intel Xeon).", "r²SCAN+rVV10 single point on a slab in our DFT code, with a search for lower electronic states, 2 runs (90 to 95 atoms): 334 to 416 s each on 16 vCPUs (Intel Xeon).", "optB88-vdW single point on a slab in our DFT code, with a search for lower electronic states, 2 runs (90 to 95 atoms): 889 to 3,208 s each on 16 vCPUs (AMD EPYC, Intel Xeon).", "RPBE single point on a slab in our DFT code, with a search for lower electronic states, 2 runs (90 to 95 atoms): 1,175 to 1,184 s each on 16 vCPUs (AMD EPYC).", "searches for saddles and their ends with a learned potential, and not DFT (95 atoms): 31 s on one shared H100.", "rev-vdW-DF2 force constants of an adsorbate by finite differences in our DFT code (95 atoms): 2,046 s on 16 vCPUs (Intel Xeon)."]}